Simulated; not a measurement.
{"formula": "Ca3Al2Ge4", "space_group": "C2/m", "property": "plasma frequency and Fermi velocity", "method": {"name": "r²SCAN", "program": "The DFT code and BoltzTraP2 26.3.1", "known_error": "In our tests on 28 metals, its plasma frequencies missed the measured ones by 13% in the median and were mostly too high, most of all in the magnets Fe and FeSn, at 1.7 and 2.6 times the measured."}, "notes": ["BoltzTraP2 interpolated the bands from 12826 irreducible k-points. The sums over the Fermi surface are at 300 K, without spin–orbit coupling. The plasma frequency is Drude's, unscreened. All electrons are taken to have one mean free path λ, which isn't calculated. Correlations that make electrons heavier are left out."], "caution": "Some of these results are doubtful; see the notes after them.", "structure": {"cell": {"a": 12.285, "b": 4.049, "c": 8.621, "beta": 111.49}, "sites": [["Ca", "2a", 0, 0, 0], ["Ca", "4i", 0.3935, 0, 0.3101], ["Al", "4i", 0.295, 0, 0.6461], ["Ge", "4i", 0.0968, 0, 0.3882], ["Ge", "4i", 0.2913, 0, 0.9451]], "relaxed_in": "r²SCAN", "starting_structure": "a calculated one from the Alexandria database"}, "values": {"plasma_frequency_eV": 0.4, "rms_fermi_velocity_1e5_m_per_s": 2.87, "resistivity_times_mean_free_path_1e-16_ohm_m2": 961, "lowest_plasma_frequency_eV": 0.24, "highest_plasma_frequency_eV": 0.5, "resistivity_times_mean_free_path_along_best_axis_1e-16_ohm_m2": 668, "resistivity_times_mean_free_path_along_worst_axis_1e-16_ohm_m2": null}, "ground_state": {"method": "r²SCAN", "program": "dft", "energy_above_hull_meV_per_atom": 28, "magnetic_order": "none"}, "notes_on_the_results": {"notes": ["The plasma frequency is 0.50 eV along b, 0.42 at 2° from [10−1] and 0.24 at 19° from [101], with a root mean square of 0.40. On their own k-mesh, these sums have 0.016 states per eV and atom at the Fermi level.", "The resistivity times λ is 668 × 10⁻¹⁶ Ω m² along b, 895 at 2° from [10−1] and 2000 at 19° from [101], with a harmonic mean of 961. A product of over 999 isn't given as a value, since it is only rough, and the k-mesh's noise can make it far too low.", "In this method it has few carriers, whose number rests on a slight overlap of the bands, so these figures are only rough.", "The remaining notes are on the crystal's structure and ground state.", "The ground state's bands, in r²SCAN, touch or overlap only slightly, and that functional can close a real gap."]}, "run_times": {"this_property": ["r²SCAN single point with band energies, 17 runs (9 atoms, 240 k-points): from 12 s (bands at 320 k-points) to 55 s (bands at 2,565 k-points) on 16 vCPUs, summing to 8.3 min.", "BoltzTraP2, band interpolation and Boltzmann transport, 4 runs (9 atoms, 4 bands): from 2 s (124 irreducible k-points) to 24 s (2,360 irreducible k-points) on 4 vCPUs (AMD EPYC), summing to 33 s.", "BoltzTraP2, band interpolation and Boltzmann transport, 2 runs (9 atoms, 4 bands): 79 s (6,308 irreducible k-points) and 8.4 min (12,826 irreducible k-points) on 32 vCPUs.", "Together these used 7.5 vCPU-hours."]}}